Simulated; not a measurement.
{"formula": "TlErS2", "space_group": "R-3m", "property": "dielectric response", "method": {"name": "r²SCAN perturbation theory for the field, and r²SCAN+rVV10 finite displacements for the vibrations, at 0 K", "program": "our DFT code", "known_error": "In our tests against measurements, in r²SCAN, electronic permittivities of main-group and closed-shell compounds were typically 4% too high (65 crystals), and static ones from 20 to 40 were 16% off (20, mostly measured at room temperature), but no tested crystal had 4f in the core without being an oxide."}, "notes": ["The indices and the reflectance, at normal incidence, hold well below the gap and above the vibrations, and the polarisability is by Clausius and Mossotti's relation. A single permittivity is a mean over directions, and the single index and the reflectance follow from the mean electronic permittivity. The principal indices are listed lowest first, and the birefringence is their spread.", "Tensors have x along a and y in the plane of a and b, and a Born tensor is that of the atom at its site's listed position, with a row for each direction of the field.", "The listed frequencies are harmonic, at Γ and transverse, with each degenerate set given once. Stability away from Γ wasn't calculated.", "The values leave out spin–orbit coupling.", "The remaining notes are on the crystal's structure and ground state.", "Er is calculated as trivalent, with its 4f electrons held in the core, so their moment and levels are left out. Its PAW file is pslibrary's, regenerated with an added f projector that was set by agreement with VASP.", "The gap in r²SCAN+rVV10 is typically 20 to 30% too narrow, by our tests.", "With spin–orbit coupling a gap in r²SCAN+rVV10 is usually too narrow, so it needn't be nearer the real one than the gap without.", "The ground state's values with spin–orbit coupling are our DFT code's without it, plus the changes that VASP finds in r²SCAN, since our DFT code can't add it with our PAW files that hold 4f electrons in the core."], "caution": "The crystal's structure or ground state is in some doubt; see the notes after the results.", "structure": {"cell": {"a": 3.945, "c": 22.391}, "sites": [["Tl", "3a", 0, 0, 0], ["Er", "3b", 0, 0, 0.5], ["S", "6c", 0, 0, 0.2326]], "relaxed_in": "r²SCAN+rVV10", "starting_structure": "a measured one from the Crystallography Open Database"}, "values": {"static_permittivity": 22.0, "electronic_permittivity": 6.69, "ionic_permittivity": 15.3, "refractive_index": 2.59, "principal_refractive_indices": [2.542, 2.542, 2.673], "birefringence": 0.131, "reflectance_below_the_gap": 0.196, "electronic_polarisability_Å3_per_formula_unit": 15.7, "static_permittivity_tensor": [[18.9, 0, 0], [0, 18.9, 0], [0, 0, 28.1]], "electronic_permittivity_tensor": [[6.46, 0, 0], [0, 6.46, 0], [0, 0, 7.14]], "born_charges_e": [{"site": "Tl", "mean": 2.16, "tensor": [[1.66, 0, 0], [0, 1.66, 0], [0, 0, 3.17]]}, {"site": "Er", "mean": 3.74, "tensor": [[4.16, 0, 0], [0, 4.16, 0], [0, 0, 2.89]]}, {"site": "S", "mean": -2.95, "tensor": [[-2.91, 0, 0], [0, -2.91, 0], [0, 0, -3.03]]}], "infrared_active_frequencies_cm-1": [44, 74, 180, 216], "permittivity_that_each_adds": [1.93, 5.27, 6.36, 1.72], "other_optical_frequencies_cm-1": [223, 283], "highest_polar_longitudinal_frequency_cm-1": 294}, "ground_state": {"method": "r²SCAN+rVV10", "program": "our DFT code", "energy_above_hull_meV_per_atom": 0, "magnetic_order_without_4f_moments": "none"}, "notes_on_the_results": {"notes": ["Of the 15.3 that the ions add to the mean permittivity, 6.36 comes from the vibration at 180 cm⁻¹ (kinetic energy 76% S and 24% Er), 5.27 from that at 74 cm⁻¹ (52% Tl, 24% S and 24% Er) and 1.93 from that at 44 cm⁻¹ (53% Tl and 38% Er). The polar vibrations' mean frequency, weighted by what each adds and taken over inverse squares, is 84 cm⁻¹.", "The lowest optical vibration's kinetic energy is 53% Tl and 38% Er, and the highest one's 100% S.", "The structure's symmetry forbids piezoelectricity.", "The remaining notes are on the crystal's structure and ground state.", "The ground state's band edges weren't searched for again with spin–orbit coupling, so its gap with that may be too wide."]}, "run_times": {"this_property": ["Our DFT code, r²SCAN+rVV10 finite-difference Γ-point phonons with their ground state (4 atoms, 196 k-points): 70 s on 16 vCPUs (Intel Xeon).", "Our DFT code, r²SCAN DFPT permittivity and Born charges with their ground state (4 atoms, 196 k-points, 256-point k-mesh for the field's response in a reduced basis, 2,160-point k-mesh for the sum of the electric susceptibility): 2.7 min on 4 vCPUs (AMD EPYC).", "Together these used 30 vCPU-minutes."]}}